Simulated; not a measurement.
{"formula": "GeO2", "space_group": "P4_2/mnm", "property": "point defect", "of": {"defect": "N on O's site"}, "method": {"name": "r²SCAN supercell at one k-point, searched from several starting structures in PBEsol, corrected for its size, and set against HSE06's band edges, with the energies of the states that are stable or nearly so from a larger supercell of 234 atoms", "program": "VASP 6.6.1, with our DFT code for the band edges and the permittivity, and pydefect 0.10.1 for the correction", "known_error": "Twenty-four acceptors' levels were 0.26 eV from measured ones on average, and mostly too deep; formation energies were 0.5 eV off for Schottky and Frenkel pairs, nearly all in halides, and a like calculation of neutral oxygen vacancies was 0.8 eV off; those tests had no larger supercell, with which 21 acceptors' error fell from 0.22 to 0.16 eV."}, "notes": ["Charges from +1 to −1 were calculated, in a supercell of 96 atoms whose images lie 10.5 Å apart. There, at one mean-value k-point, away from Γ, VASP relaxed eleven defect structures with PBEsol, and then, with r²SCAN, the best at each charge that the defect held. A relaxation stops, often at its first step in the second functional, once it is predicted to gain under 4 meV more in the first or 8 meV in the second, and that gain is counted. One that runs out of steps may have up to 50 meV left. The size correction (after Kumagai and Oba) uses a static permittivity of 10.4 to 14.1 by axis.", "N₂ and O₂ are taken as no richer than at 1000 K and 1 bar, and all else is at 0 K.", "The remaining notes are on the crystal's structure and ground state.", "The gap in r²SCAN is typically 20 to 30% too narrow, by our tests."], "caution": "Some of these results are doubtful; see the notes after them.", "structure": {"cell": {"a": 4.411, "c": 2.87}, "sites": [["Ge", "2a", 0, 0, 0], ["O", "4f", 0.306, 0.306, 0]], "relaxed_in": "r²SCAN", "starting_structure": "a measured one from the Crystallography Open Database"}, "values": {"host_band_gap_eV": 3.73, "stable_charges": [0, -1], "transition_levels": [{"charges": "0/-1", "above_valence_band_eV": 2.38, "below_conduction_band_eV": 1.35}], "formation_energy_with_fermi_level_at_valence_band_top_eV": {"+1": 2.97, "0": 2.59, "-1": 4.97}, "formation_energy_with_fermi_level_in_mid_gap_eV": 2.59, "growth_for_these_energies": {"favours_the_defect": "most", "chemical_potentials_from_elements_at_0_K_eV": {"N": -1.03, "O": -2.73}, "in_equilibrium_with": ["elemental Ge", "N₂ gas at 1000 K and 1 bar"]}, "unpaired_electrons": {"0": 1, "-1": 0}, "capture_of_a_carrier": {"charge_before": -1, "captures": "hole", "zero_phonon_line_eV": 2.38, "relaxation_energy_eV": 1.06, "mean_phonon_energy_meV": 65, "huang_rhys_factor": 16.3, "classical_barrier_to_nonradiative_capture_eV": 0.41, "emission_peak_if_radiative_eV": 1.32, "emission_width_at_300_K_eV": 0.67}}, "ground_state": {"method": "r²SCAN", "program": "our DFT code", "energy_above_hull_meV_per_atom": 0, "magnetic_order": "none"}, "notes_on_the_results": {"notes": ["Aligned by the mean electrostatic potential, HSE06's valence-band top lies 0.93 eV below r²SCAN's, and its conduction-band bottom 0.32 eV above r²SCAN's, whose gap is 2.48 eV with the supercell's settings. Unless it is said below, a deep level stays put while those edges move, so its depth changes by that edge's shift.", "With r²SCAN, VASP also relaxed the states that are stable or nearly so in a larger supercell, of 234 atoms whose images lie 13.5 Å apart, and corrected them likewise. That changed their energies by 0.00 eV at 0 and −0.02 eV at −1. The results include those changes, while the structures, the relaxation that follows a capture and any other state's energy are the first cell's. Counting from the valence-band top, the first cell alone gave (0/−1) at 2.41 eV.", "No positive state was found to be stable in the gap (though the crossing (+1/0) lies only 0.39 eV inside the valence band).", "At a charge of −1, it has 3 Ge at 1.82 Å, where O had 3 Ge at 1.88 to 1.91 Å. At a charge of 0, with one unpaired electron and 76% of the atoms' spin on one N, it has 3 Ge at 1.92 Å, where O had 3 Ge at 1.88 to 1.91 Å.", "At a charge of +1 it or the atoms near it can rearrange, but the best such structure that was found misses being stable by 0.39 eV where it comes nearest: it has 1 O at 1.56 Å and 3 Ge at 1.90 to 2.02 Å, where O had 3 Ge at 1.88 to 1.91 Å, and lies 0.4 Å off the site, and one O atom has moved 0.8 Å towards the defect's site.", "At a charge of −1 the defect can capture a hole from the valence-band top, which frees 2.38 eV. The atoms then move, by 1.7 amu^½ Å in mass-weighted distance, and give 1.06 eV to phonons, so the emission peaks at 1.32 eV. Of that relaxation, 0.35 eV is the correction for the cell's size, mostly for the ions' polarisation beyond it. The motion and its forces are only those within the cell. By the forces that set off that motion, the phonons' mean energy is 65 meV, and so the Huang–Rhys factor is 16. That makes the band 0.62 eV wide at half its height in the cold, and 0.67 eV at 300 K. The two states' parabolas cross 0.41 eV up, which is the classical barrier to capture without light. Any error in HSE06's gap passes into these energies. Stiff modes rule the phonons' mean energy, so the Huang–Rhys factor is a lower bound. In our tests in GaN, this method's emission peaks were 0.15 to 0.9 eV too low.", "Only the nearest neighbours are listed, so longer bonds may be left out. HSE06 often makes so wide a gap too narrow, by a few tenths of an eV or, in the widest, by over 2 eV, so levels may lie further from one edge or both than is given, and one just inside the true gap may be missed. The edges' error also passes into the formation energies of charged states, and of those with a shallow or localised carrier."]}, "run_times": {"this_property": ["Our DFT code, r²SCAN single point (6 atoms, 160 k-points): 4 s on 4 vCPUs (AMD EPYC).", "Our DFT code, HSE06 single point (6 atoms, 200 k-points): 10 s on 16 vCPUs (AMD EPYC).", "Our DFT code, r²SCAN single point with band energies (6 atoms, 490 k-points, bands at 4 k-points): 6 s on 4 vCPUs (AMD EPYC).", "Our DFT code, r²SCAN DFPT Γ-point phonons, permittivity and Born charges with their ground state (6 atoms, 250 k-points, 250-point k-mesh for the density and further k-points of its own for the field's response): 24 s on 4 vCPUs (AMD EPYC).", "pydefect, finite-size charge corrections, 11 runs: 2 to 3 s each on 4 vCPUs (AMD EPYC), summing to 29 s.", "Its runs, timed or not, include those on the perfect crystal, and any on an element, but not those behind its hull of competing phases."]}}